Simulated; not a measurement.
{"formula": "Sc4Ni2InSi4", "space_group": "C2/m", "property": "optical response and colour of a metal", "method": {"name": "r²SCAN", "program": "dft", "known_error": "In our tests on 21 metals, its reflectance near 633 nm missed the measured one by 4 percentage points in the median, but by 19 to 28 in copper, TiN and AuAl₂, and in an earlier test by 38 in VN."}, "notes": ["The spectrum is that of independent particles, without local fields or spin–orbit coupling. The free electrons' damping isn't calculated, but taken as 0.1 eV. The transitions between bands are smeared by 0.1 eV, and their lifetimes, which would smooth peaks and dips, are left out.", "A reflectance is a flat surface's at normal incidence, and the colour is that of its mirror reflection in daylight. They and ε are means over polarisations. The film is free-standing and has that mean ε, and the sunlight is AM1.5G. The sphere is far smaller than the wavelength, and a value for a range is a mean over photon energy.", "The lowest plasmon is taken as the first energy at which ε₁ rises through zero with an ε₂ under 2, or under 5 if that zero is sharp. The strongest peak of energy loss can lie far higher. Over 8 eV ε₁ often grazes zero, so the plasmon can be many eV wide, and another zero could have counted. Its energy hasn't been tested against measurement."], "structure": {"cell": {"a": 14.51, "b": 3.951, "c": 6.658, "beta": 108.33}, "sites": [["Sc", "4i", 0.3427, 0, 0.0658], ["Sc", "4i", 0.4138, 0, 0.6157], ["Ni", "4i", 0.2208, 0, 0.6234], ["In", "2a", 0, 0, 0], ["Si", "4i", 0.0677, 0, 0.6549], ["Si", "4i", 0.1996, 0, 0.2569]], "relaxed_in": "r²SCAN", "starting_structure": "a calculated one, made by putting other elements into a structure from the Materials Project or the Crystallography Open Database and relaxing it with the learned potential PET-OMat"}, "values": {"unscreened_plasma_energy_of_free_electrons_eV": 2.04, "least_unscreened_plasma_energy_over_polarisations_eV": 1.56, "polarisation_of_plasmon_and_onset": "in the direction in which the crystal conducts best", "lowest_plasmon_eV": 16.34, "interband_onset_eV": null, "reflectance_percent": {"450 nm": 45, "550 nm": 48, "633 nm": 52, "650 nm": 52}, "permittivity_at_633_nm": {"ε1": 2.5, "ε2": 21}, "interband_ε2": {"0.5 eV": 49, "0.75 eV": 30, "1 eV": 32, "1.25 eV": 27, "1.5 eV": 23, "2 eV": 20, "3 eV": 14, "5 eV": 9.6}, "colour_CIELAB": {"L*": 75, "a*": 2, "b*": 4, "C*": 4}, "sunlight_absorbed_by_an_opaque_piece_percent": 48, "daylight_through_a_10_nm_film_percent": 26, "width_of_hyperbolic_range_eV": 0.0, "absorption_of_a_small_sphere_in_water_um2_per_um3": {"400 to 700 nm": 14, "700 to 1350 nm": 5.0}, "mean_interband_ε2_from_800_to_2500_nm": 30}, "ground_state": {"method": "r²SCAN", "program": "dft", "energy_above_hull_meV_per_atom": 0, "magnetic_order": "none"}, "notes_on_the_results": {"notes": ["The free electrons' plasma energy is 2.04 eV (2.5 along b, 1.9 at 38° from a and 1.6 at 19° from c). The plasmon is given for light polarised in the direction in which the crystal conducts best. That polarisation's ε₁ first rises through zero at 0.54 eV, but with an ε₂ of 43 that is too damped to count as a plasmon. The lowest zero that is sharp, or has little loss, is the plasmon at 16.34 eV.", "For light polarised in the direction in which the crystal conducts best, the ε₂ of the transitions between bands is already over 1 at 0.3 eV, the lowest energy that is looked at, so no onset is given. A clear window, in which it stays under 1 just above the plasmon, is looked for only where the plasmon lies under 5 eV.", "At 633 nm, by axis, ε is −2.7 + 26i at 8° from a, 4.5 + 23i nearly perpendicular to the ab plane and 5.7 + 15i along b. Depending on the polarisation, the reflectance runs from 44 to 60%, a contrast of 15 points by the unrounded values.", "The absorption of a small sphere of it in water has no strong, clear peak between 0.5 and 5 eV, but rises to 53 μm² per μm³ by 5 eV. The sphere's plasmon needs ε₁ near −3.5 and a small ε₂.", "From 3.26 eV to 4.60 eV, ε₁ is negative for one polarisation and positive for another, and that is the widest of several such stretches. But to count as hyperbolic it has to be larger in size than ε₂ in both, and no such range is 0.05 eV wide. Within that stretch it comes nearest at 4.36 eV, where ε is −2.3 + 12i at 12° from c and 1.2 + 11i along b."]}, "run_times": {"this_property": ["r²SCAN single point with independent-particle optics (11 atoms, 384 k-points, 85 empty bands): 16 min on 16 vCPUs (AMD EPYC)."]}}